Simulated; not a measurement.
{"formula": "MgCuAu4Zn2", "space_group": "R-3m", "property": "relaxed structure and formation energy", "method": {"name": "r²SCAN", "program": "dft", "known_error": "On alloys and other crystals with few anions or none in our tests, it missed measured formation enthalpies by 0.05 eV per atom and volumes by 1.5% on average. Its competing phases and elements may have used any of our builds. Put on one zero, their energies agreed within 0.13 meV per atom in nine of ten, but about one magnetic run in fifty ended in another state."}, "notes": ["A learned potential took the relaxation's first steps, and DFT finished it. No distortion of lower symmetry was looked for, except any that an order of spins or orbitals brings, so the crystal may be unstable against one.", "The values with spin–orbit coupling rest on a further run, with no atom moved. All the others leave it out.", "The hull is built from a list of measured and predicted phases of these elements, in the same method. Most of those were relaxed by a learned potential and then loosely by DFT, which in a few left the potential's cell as it was.", "In our tests the cohesive energies of 22 transition metals missed by 0.4 eV per atom on average, and a compound carries its elements' errors in proportion.", "The states at the Fermi level are averaged over about 0.1 eV.", "A label such as Au1 counts that element's sites, in the structure's order.", "The formation energy is relative to hcp Mg, fcc Cu, fcc Au and hcp Zn.", "Our list of phases has no other structure of this formula, so none was compared."], "structure": {"cell": {"a": 4.466, "c": 21.815}, "sites": [["Mg", "3a", 0, 0, 0], ["Cu", "3b", 0, 0, 0.5], ["Au", "6c", 0, 0, 0.1277], ["Au", "6c", 0, 0, 0.379], ["Zn", "6c", 0, 0, 0.251]], "relaxed_in": "r²SCAN", "before_relaxation": {"source": "a calculated one from the Alexandria database", "space_group": "R-3m", "cell": {"a": 4.537, "c": 21.96}, "sites": [["Mg", "3a", 0, 0, 0], ["Cu", "3b", 0, 0, 0.5], ["Au", "6c", 0, 0, 0.1274], ["Au", "6c", 0, 0, 0.3782], ["Zn", "6c", 0, 0, 0.2504]]}}, "values": {"formation_energy_eV_per_atom": -0.288, "energy_above_hull_meV_per_atom": 11, "cohesive_energy_eV_per_atom": 3.07, "band_gap_eV": 0.0, "states_at_fermi_level_per_eV_per_atom": 0.25, "unenhanced_sommerfeld_coefficient_mJ_per_K2_per_mol_of_atoms": 0.58, "density_g_per_cm3": 13.31, "volume_Å3_per_atom": 15.7, "magnetic_order": "none", "formation_energy_with_spin_orbit_eV_per_atom": -0.294, "band_gap_with_spin_orbit_eV": 0.0, "states_at_fermi_level_with_spin_orbit_per_eV_per_atom": 0.26, "dimensions_of_bonding": 3, "is_polar": false, "nearest_neighbours_Å": {"Cu–Au": 2.64, "Au–Zn": 2.69, "Mg–Au": 2.76}, "neighbours": {"Mg": "8 Au (6 at 2.76 and 2 at 2.79 Å) and 6 Zn at 3.14 Å", "Cu": "8 Au (2 at 2.64 and 6 at 2.72 Å) and 6 Zn at 3.17 Å", "Au1": "4 Zn (1 at 2.69 and 3 at 2.76 Å), 3 Cu at 2.72 Å, 1 Mg at 2.79 Å and 6 Au (3 at 3.09 and 3 at 3.14 Å)", "Au2": "1 Cu at 2.64 Å, 4 Zn (3 at 2.70 and 1 at 2.79 Å), 3 Mg at 2.76 Å and 3 Au at 3.14 Å", "Zn": "8 Au at 2.69 to 2.79 Å, 3 Mg at 3.14 Å and 3 Cu at 3.17 Å"}, "lowest_mixture_of_other_formulas": [{"formula": "Cu2AuZn", "space_group": "P4/mmm", "share_of_atoms": 0.25, "formation_energy_eV_per_atom": -0.124, "structure_is_from": "Alexandria"}, {"formula": "MgAu2Zn", "space_group": "P6_3/mmc", "share_of_atoms": 0.25, "formation_energy_eV_per_atom": -0.431, "structure_is_from": "OQMD"}, {"formula": "MgAu3", "space_group": "Cmcm", "share_of_atoms": 0.25, "formation_energy_eV_per_atom": -0.409, "structure_is_from": "the Materials Project"}, {"formula": "AuZn", "space_group": "P2_13", "share_of_atoms": 0.25, "formation_energy_eV_per_atom": -0.232, "structure_is_by_analogy": true}], "energy_above_that_mixture_meV_per_atom": 11}, "notes_on_the_results": {"notes": ["The AuZn in the mixture lies 10 meV per atom below a measured form, which is in space group Pm-3m (COD 1510322).", "No lower state came from starting with parallel spins."]}, "run_times": {"relaxation_and_ground_state": ["The learned potential PET-MAD, first guess at the structure, which DFT may not use (8 atoms): 11 s on 4 vCPUs (AMD EPYC).", "r²SCAN single point, 5 runs (8 atoms): from 7 s (256 k-points, light settings) to 15 s (864 k-points) on 4 vCPUs (AMD EPYC), summing to 48 s.", "r²SCAN relaxation (8 atoms, 338 k-points, 5 steps): 14 s on 4 vCPUs (AMD EPYC).", "r²SCAN relaxation (8 atoms, 864 k-points, 5 steps): 13 s on 16 vCPUs (AMD EPYC).", "r²SCAN single point with band energies (8 atoms, 392 k-points, bands at 180 k-points): 18 s on 4 vCPUs (AMD EPYC).", "r²SCAN single point with density of states (8 atoms, 196 k-points, 1,568-point k-mesh for the density of states): 15 s on 4 vCPUs (AMD EPYC).", "r²SCAN+SOC single point with density of states (8 atoms, 196 k-points, 1,568-point k-mesh for the density of states): 21 s on 16 vCPUs (AMD EPYC).", "Together these used 16 vCPU-minutes."]}}